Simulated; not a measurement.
{"film": "Rh", "face": "Rh(111)", "precursor": "RhCp(CO)2", "co_reactants": ["NH3"], "abbreviations": {"CpH": "cyclopentadiene, C5H6", "Cp": "cyclopentadienyl, C5H5"}, "about": "A calculated cycle of thermal atomic layer deposition (ALD), in growth on one face of the film itself, so it says nothing of nucleation on another material. Its values are calculated, and use a measurement only where they say so. The precursor and the process may never have been tried, and volatility wasn't calculated. * marks an adsorbed species, (g) a gas and (s) a solid. Formulas show which atoms are joined, and no multiple bonds.", "caveat": "In rev-vdW-DF2's tests of this slab with Cl, CO and an adatom, a finer k-mesh than the energies' moved an energy of adsorption by up to 0.01 eV (0.6%), a wider cell (where the site was the same) by 0.04 eV (2.1%), and more held layers by 0.06 eV (3.0%), where the percentages are of those energies' mean size. The clean slab has no moment in rev-vdW-DF2, but r²SCAN+rVV10 has a magnetic state that is 3 meV an atom lower, which isn't used.", "series": ["Thermal ALD on Rh(111) with NH3, in which the metal's precursor changes", "Thermal ALD on Rh(111) from RhCp(CO)2, in which the co-reactant changes", "Thermal ALD from RhCp(CO)2 and NH3, in which the film or its face changes"], "conditions": "RhCp(CO)2 at 10 Pa for 2 s, then NH3 at 100 Pa for 10 s, each followed by 5 s in vacuum.", "method": {"slab": "The slab was cut from the crystal at rev-vdW-DF2's lattice (a = 3.811 Å), and is 6.6 Å thick, with its lowest 50% of atoms held.", "dft": "Plane-wave PAW DFT in our DFT code. Each adsorbed fragment and each step was calculated alone on a slab about 11 to 14 Å wide. Learned potentials proposed poses and paths, and rev-vdW-DF2 gave the structures and the adsorbates' harmonic vibrations. r²SCAN+rVV10, optB88-vdW and RPBE are single points on those. optB88-vdW is close kin to rev-vdW-DF2, so their agreement shows little. RPBE has no dispersion, and can leave a molecule unbound on those structures, which acts as a false barrier to its landing, so its kinetics means little for bulky precursors.", "network": "The steps were listed by rule: the loss of each ligand, the scissions of small fragments, chosen transfers of H and of ligands, and the ways to volatile products. A step outside that list may be faster. A metal complex or silane that any of our cycles doses is taken only in the pose in which it lands, even where a step makes it on the face. Some have a form that is lower by 0.2 to about 2 eV, so such a step can be far too slow. A larger ligand breaks down only by the one or two routes that a rough search with the learned potential PET-MAD found easiest, and takes H in one order. That choice matters: for one Ru precursor, adding other cycles' carbon fragments cut the growth 7 to 600 times, and the precursor's own deposition thousands of times.", "rates": "Harmonic transition-state theory, on the adsorbates' own modes less a saddle's lowest, with those under 50 cm⁻¹ raised to that, and ideal gases with their full entropy. There's no tunnelling, and equivalent paths count once. Diffusion and a molecule's landing in its adsorbed state are assumed to have no barrier. An atom joins or leaves a solid, with no barrier, as a bare adatom. On a flat face a lone one usually lies well above the solid, so the last ligand may leave more easily at a real step or island. A metal atom can also do so with one of the face's O, as at a kink, and in a further run with one halogen. Either can give etching, which may or may not be real. Where DFT's layers of a compound film's own elements, or of Al or Zn, gather into islands, atoms also pass straight between those and the solids, which can speed etching as well as growth, though a step's values are a lone adatom's. Other atoms first have to leave theirs.", "simulation": "Our own mean-field rate equations, with 15 sites a nm² and nothing fitted to measurements, ran from the clean face for up to 100 cycles. Residues can go on building up for thousands, so even a growth that isn't marked as still changing may later fall, or stop. By-products never return, one with a metal, Si or B but no C or H leaves no faster than its vapour pressure in that functional allows (where it isn't also a reactant, and the calculated solids and 100 Pa of O2 can make it up; RPBE's is often many powers of ten above the others', and can give false etching), and the face keeps its structure. In a cycle, residues stay on top and block the face, and a solid that their chemical potentials favour is only noted. The precursor was also run by itself, on the steps that all its cycles on this face share, and once more with its metal's carbides, nitrides, oxides and phosphides free to grow and one atomic layer of the film within reach. Any carbon of its own can also become graphite, with no barrier, in a third such run, and in no other. In those three its own O, and its N except on a nitride, are crowded as its other fragments are. No other solid has a surface of its own, so the model can miss the growth of an oxide that ends a real window. The cycles ended sooner only where they repeated exactly, or were very slow to integrate. Any others are marked as still changing if their deposit varied by over 5% plus 0.005 atoms a nm² in the last 30, unless they swing. A swing's mean can depend on the time steps. Bare foreign adatoms that are under 1e-20 a site name no solid, unless the face also holds islands of them, or bare carbon chains.", "crowding": "A fragment's binding weakens as in DFT's layers of it, or of one with the same two or more atoms other than H, and steeply beyond the densest, which a small cell can make too sharp for a large ligand. Any other, and NH3, is raised by the layer's spreading pressure times its van der Waals footprint, and if it's volatile by at most its binding. Any attraction in DFT's layers is left out, unless single atoms gather into islands. A gas with a calculated vapour pressure counts as volatile above 1e-4 Pa, a sharp switch that can itself start or stop the growth. Only this cycle's own layers lend their curves, so another cycle on this face may crowd the same fragment differently. A molecule that may lie on top of the layer takes almost no room, so one that evaporates slowly can pile up past a layer. A metal complex's saddle is raised as its reactants are, and any other by the mean of its two sides. There are no hydrogen bonds between unlike species, so NH3 and H2O are hindered too much. In 5678 of our rev-vdW-DF2 calculations of a fragment or a saddle in a layer of another, made after this rule was chosen, the mean rise was 0.52 eV, and 0.80 eV by this rule, whose mean error was 0.50 eV (77% of the rises' mean size). 40% of those layers were of O, CO, Cl or F, and 75% on pure metals. A full layer can jam, since a step's products need their whole size in it, which can give a false lack of growth. Growth can be very sensitive to those sizes: making one residue 7% smaller cut one cycle's a hundredfold, and giving fragments that differ only in H their own sizes, in place of one, moved some onsets by over 200 K, in several functionals alike. The model also assumes that H crowds only H, that bare metal atoms crowd only each other, that a co-reactant's own O, N, halogen, Si, B, Al or Zn species crowd only each other (but for O beside a halide or oxide precursor), and that all the rest crowd each other. In DFT's layers those groups do crowd each other. The assumption stands in for a real layer's defects and for reactions on top of it, so the groups' amounts can add up to more than a real face holds. One further run has a single group. Where a layer was calculated in two cells, and its lone fragment binds more strongly in the wider one than in the narrower, that gain counts as part of the crowding here, also for the fragments that take its curve, and so isn't in the printed steps."}, "checks_against_measurements": ["This model missed our pass mark against published processes (70% of each outcome right, and temperatures within 50 K, better than guessing their median and 75% in order). So did an earlier version, whose cases guided its changes. It ran at its own doses, on flat faces, and is fitted to no case, but wasn't built blind to any. Growth counted, self-limited or not, at any temperature that the paper tried, unless one foreign solid stayed favoured. The figures are rev-vdW-DF2's. Its new cases are too few for a pass. Of 6 processes that grew the metal, it grew it in 3, but all of those are just old cases with one more dose. In 6 that grew an oxide or a nitride, it grew no metal, but nothing else either. For 7 precursors, its temperatures of decomposition were a mean 219 K from the published ones (42% of the absolute temperature; +162 K with its sign), or 120 K (23%; +40 K) if their carbon can become graphite, against 85 K for guessing their median. Many of the published ones are only upper bounds, and one is disputed. On the old cases, which are no test of the changes, it grew the metal in 19 of the 24 that did (RPBE in 4, and rev-vdW-DF2 in 2 if every adsorbate crowds every other), and wrongly in 3 of the 11 that didn't. It was off by 78 K (16%; +58 K) in 18 lowest reported temperatures of growth, against 47 K for guessing, and by 267 K (50%; +255 K) in 8 of decomposition, or 126 K (24%; +37 K) with graphite, against 86 K. Temperatures outside 50 to 650 °C count as those ends, and without graphite 9 of the 15 precursors didn't decompose below 650 °C. Most of the processes that grew the metal burn the ligands of Ru, Rh or Ir, and none confirms the model's growth from a chloride, or of a silicide or an aluminide.", "Against the tabulated enthalpies of 26 whole reactions of 12 precursors (halides, carbonyls and RuO₄), for each molecule of precursor, the mean absolute error was 1.57 eV (47% of the mean size) in rev-vdW-DF2, 1.59 (47%) in r²SCAN+rVV10, 1.94 (57%) in optB88-vdW and 1.76 (52%) in RPBE. Every one was too far uphill in every method, so the methods' spread doesn't show this error. VASP repeated three of them in all but RPBE, and was a further 0.05 to 0.36 eV uphill (2% to 13% of the error). In rev-vdW-DF2, 93 differences between them of over 0.3 eV (5.1 on average) were 15% off, and 95% had the right sign. So rev-vdW-DF2 missed our pass mark (0.5 eV and 15%). For 3 that burn two precursors' ligands, the mean absolute error was 5.53 eV (8.9% of the mean size) in rev-vdW-DF2, 4.46 (7.1%) in r²SCAN+rVV10, 5.67 (9.1%) in optB88-vdW and 4.88 (7.8%) in RPBE. So rev-vdW-DF2 missed our pass mark (the same).", "Against 15 barriers of small molecules on Ru, Rh, Ir and NiAl, derived from measurements (three are those of functionals that match molecular beams, one of them RPBE), the mean absolute error was 0.41 eV (46% of the mean size) in rev-vdW-DF2, 0.50 (55%) in r²SCAN+rVV10, 0.35 (39%) in optB88-vdW and 0.16 (18%) in RPBE. On average rev-vdW-DF2 put the 7 from the gas 0.56 eV (77%) too low, the 5 splittings on the surface 0.29 eV (31%) too low and the 3 recombinations 0.28 eV (22%) too high. In rev-vdW-DF2, 29 differences between them of over 0.2 eV (0.87 on average) were 58% off, and 86% had the right sign. So rev-vdW-DF2 missed our pass mark (0.2 eV and 25%, with differences under 50% off and 85% right in sign). RPBE met it. Trends between faces are barely tested. No measured case had a halogen, a precursor or a large ligand, or was on Mo or a silicide.", "Against 9 binding energies of H, O and small molecules on Ru, Rh and Ir, derived from measurements, the mean absolute error was 0.33 eV (29% of the mean size) in rev-vdW-DF2, 0.49 (43%) in r²SCAN+rVV10, 0.33 (29%) in optB88-vdW and 0.29 (25%) in RPBE. In rev-vdW-DF2, all of them were too strong. RPBE's error is mostly that of NH₃ and two alkanes, which it binds too weakly or not at all. In rev-vdW-DF2, 7 differences between them of over 0.2 eV (0.61 on average) were 25% off, and 100% had the right sign. So rev-vdW-DF2 missed our pass mark (0.2 eV and 25%, with differences under 50% off and 85% right in sign). Trends between faces are barely tested. No measured case had a halogen, a precursor or a large ligand, or was on Mo or a compound."], "this_network": {"fragments": 78, "steps": {"with a saddle": 116, "with an estimated top": 2}, "layers": 18}, "how_steps_are_given": "Each functional's list is the reaction energy and the barrier (electronic, in eV), and log10 of the rate constant per second at 200, 300 and 400 °C. All are for the bare face, and count from reactants that lie apart, so crowding changes them. A rate is the constant times each reactant's coverage, and a landing's is for one site at its dose's pressure. The bonds and the prefactor are rev-vdW-DF2's, and the prefactor goes with the electronic barrier at 300 °C. The lists of fastest steps rank only scissions, chosen transfers and desorption, and not additions or most other reverse steps, which may be faster.", "cycle": {"simulation": "rev-vdW-DF2's at 425 °C", "outcome": "self-limited growth", "its mean cycle's balance for each Rh atom, to two figures, without traces but with side reactions, which an endless supply of gas can make huge": "RhCp(CO)2(g) + 9.5 NH3(g) → Rh(s) + 4.8 HCN(g) + 2 CO(g) + 14 H2(g) + 2.4 N2(g)", "route": "One closed route along that cycle's net flows, for one unit of Rh. Others run beside it, so its net reaction needn't be the balance.", "net": {"reaction": "RhCp(CO)2(g) + 5 NH3(g) → Rh(s) + 5 HCN(g) + 2 CO(g) + 15/2 H2(g)", "electronic energy, and free energy at 200, 300 and 400 °C with each gas at 1 bar, in eV": {"rev-vdW-DF2": [11.4, 4.1, 2.96, 1.8], "r²SCAN+rVV10": [12.63, 5.32, 4.18, 3.03], "optB88-vdW": [10.78, 3.47, 2.33, 1.18], "RPBE": [10.85, 3.55, 2.41, 1.25]}, "agreement": "The functionals agree on the sign at 300 °C, where they differ by up to 1.85 eV, or 62% of its mean size.", "by_other_methods": {"about": "Enthalpy at 298 K, partly from measurement. The gases and the solid's free atoms are in each method, in Gaussians, with rev-vdW-DF2's vibrations. The atoms condense by their elements' measured enthalpies of sublimation (CRC Handbook, 2000), and a compound forms from its elements in rev-vdW-DF2. It has no spin–orbit coupling, whose lowering of a heavy atom would put deposition further downhill. No rate or simulation uses it. Against the tabulated enthalpies of 12 reductions of gaseous halides and oxides by H₂, the mean absolute error was 0.46 eV (20% of the mean size) in ωB97M-V, 0.55 (23%) in ωB97M(2) and 0.35 (15%) in CCSD(T). So ωB97M-V missed our pass mark (0.5 eV and 15%). On the 26 reactions by which the slabs' methods were checked, the mean absolute error was 0.72 eV (21% of the mean size) in ωB97M-V, 0.85 (25%) in ωB97M(2) and 0.32 (9.4%) in CCSD(T). On the 3 that burn ligands, the mean absolute error was 1.68 eV (2.7% of the mean size) in ωB97M-V, 1.68 (2.7%) in ωB97M(2) and 0.32 (2.1%) in CCSD(T) (on the 1 that gave a value). No scored case had Rh or Ir.", "enthalpy_at_25_°C_eV": {"CCSD(T)": 8.52, "ωB97M-V": 8.77, "ωB97M(2)": 9.06}}}, "doses": [{"dose": "RhCp(CO)2", "sum": "RhCp(CO)2(g) → Rh(s) + CCHCHCHC* + 2 CO(g) + H2(g)", "steps": [{"step": "RhCp(CO)2(g) → RhCp(CO)2*", "rev-vdW-DF2": [-3.17, 0.0, 3.7, 3.7, 3.7], "r²SCAN+rVV10": [-3.64, 0.0, 3.7, 3.7, 3.7], "optB88-vdW": [-3.18, 0.0, 3.7, 3.7, 3.7], "RPBE": [-1.42, 0.0, 3.7, 3.7, 3.7]}, {"step": "RhCp(CO)2* → RhCp(CO)* + CO*", "rev-vdW-DF2": [-0.6, 0.05, 12.2, 12.3, 12.4], "r²SCAN+rVV10": [-0.75, 0.04, 12.3, 12.4, 12.5], "optB88-vdW": [-0.46, 0.05, 12.2, 12.3, 12.4], "RPBE": [-0.03, 0.03, 12.4, 12.5, 12.5], "bonds_at_the_saddle": "Rh–C 2.53 Å", "log10_prefactor": 12.8}, {"step": "RhCp(CO)* → Rh(Cp)* + CO*", "rev-vdW-DF2": [0.0, 0.23, 10.4, 11.0, 11.4], "r²SCAN+rVV10": [0.11, 0.31, 9.5, 10.3, 10.8], "optB88-vdW": [-0.04, 0.14, 11.4, 11.8, 12.1], "RPBE": [-0.66, 0.0, 13.0, 13.1, 13.1], "bonds_at_the_saddle": "Rh–C 2.68 Å", "log10_prefactor": 13.0}, {"step": "Rh(Cp)* → Rh* + (Cp)*", "note": "Its top is the highest of several saddles.", "rev-vdW-DF2": [0.07, 0.71, 4.7, 5.9, 6.7], "r²SCAN+rVV10": [0.01, 0.66, 5.2, 6.3, 7.1], "optB88-vdW": [0.13, 0.76, 4.1, 5.4, 6.3], "RPBE": [0.69, 1.3, -1.6, 0.7, 2.3], "bonds_at_the_saddle": "Rh–C 2.08 Å", "log10_prefactor": 12.1}, {"step": "(Cp)* → cyclo[CCHCHCHCH]* + H*", "rev-vdW-DF2": [0.69, 1.13, 2.8, 4.7, 6.0], "r²SCAN+rVV10": [0.66, 1.16, 2.6, 4.5, 5.9], "optB88-vdW": [0.74, 1.19, 2.3, 4.2, 5.6], "RPBE": [0.74, 1.19, 2.3, 4.2, 5.6], "bonds_at_the_saddle": "C–H 1.71 Å", "log10_prefactor": 14.7}, {"step": "cyclo[CCHCHCHCH]* → CHCHCHCHC*", "rev-vdW-DF2": [-0.57, 0.85, 4.3, 5.8, 6.9], "r²SCAN+rVV10": [-0.67, 0.87, 4.1, 5.6, 6.7], "optB88-vdW": [-0.51, 0.9, 3.8, 5.4, 6.5], "RPBE": [-0.5, 0.89, 3.9, 5.4, 6.6], "bonds_at_the_saddle": "C–C 1.98 Å", "log10_prefactor": 13.3}, {"step": "CHCHCHCHC* → CCHCHCHC* + H*", "rev-vdW-DF2": [-0.23, 0.39, 10.6, 11.1, 11.6], "r²SCAN+rVV10": [-0.3, 0.35, 11.0, 11.5, 11.9], "optB88-vdW": [-0.21, 0.42, 10.2, 10.8, 11.3], "RPBE": [-0.27, 0.37, 10.8, 11.3, 11.7], "bonds_at_the_saddle": "C–H 1.50 Å", "log10_prefactor": 14.5}, {"step": "CO* → CO(g)", "times": "2", "rev-vdW-DF2": [2.1, 2.1, -5.7, -1.9, 0.7], "r²SCAN+rVV10": [2.3, 2.3, -7.8, -3.7, -0.8], "optB88-vdW": [2.0, 2.0, -4.6, -1.0, 1.5], "RPBE": [1.58, 1.58, -0.2, 2.7, 4.6], "log10_prefactor": 16.6}, {"step": "2 H* → H2*, with no saddle by assumption", "note": "Many starts of H2* fell apart as they relaxed on the learned potential PET-MAD, so the simulation lets it split and rejoin with no saddle, beside any path that has one. DFT didn't test that.", "reaction_energy_eV": {"rev-vdW-DF2": 0.57, "r²SCAN+rVV10": 0.62, "optB88-vdW": 0.53, "RPBE": 0.53}}, {"step": "H2* → H2(g)", "rev-vdW-DF2": [0.47, 0.47, 9.4, 10.2, 10.7], "r²SCAN+rVV10": [0.65, 0.65, 7.4, 8.6, 9.3], "optB88-vdW": [0.39, 0.39, 10.3, 10.9, 11.3], "RPBE": [0.22, 0.22, 12.0, 12.3, 12.6], "log10_prefactor": 14.3}, {"step": "Rh* → Rh(s)", "reaction_energy_eV": {"rev-vdW-DF2": -1.55, "r²SCAN+rVV10": -1.62, "optB88-vdW": -1.47, "RPBE": -1.36}}]}, {"dose": "NH3", "sum": "CCHCHCHC* + 5 NH3(g) → 5 HCN(g) + 13/2 H2(g)", "steps": [{"step": "CCHCHCHC* → CHCHCHC* + C*", "rev-vdW-DF2": [0.58, 1.68, -4.7, -1.6, 0.5], "r²SCAN+rVV10": [0.44, 1.68, -4.7, -1.7, 0.5], "optB88-vdW": [0.71, 1.69, -4.8, -1.8, 0.4], "RPBE": [0.76, 1.72, -5.2, -2.0, 0.2], "bonds_at_the_saddle": "C–C 2.31 Å", "log10_prefactor": 13.1}, {"step": "CHCHCHC* → CCHCHC* + H*", "rev-vdW-DF2": [-0.25, 0.33, 10.8, 11.2, 11.5], "r²SCAN+rVV10": [-0.31, 0.3, 11.0, 11.4, 11.7], "optB88-vdW": [-0.21, 0.38, 10.2, 10.7, 11.1], "RPBE": [-0.23, 0.36, 10.4, 10.9, 11.3], "bonds_at_the_saddle": "C–H 1.57 Å", "log10_prefactor": 14.1}, {"step": "CCHCHC* → CHCHC* + C*", "rev-vdW-DF2": [0.54, 1.53, -2.7, 0.0, 2.0], "r²SCAN+rVV10": [0.39, 1.54, -2.8, 0.0, 1.9], "optB88-vdW": [0.56, 1.56, -3.1, -0.3, 1.7], "RPBE": [0.59, 1.58, -3.3, -0.4, 1.6], "bonds_at_the_saddle": "C–C 2.08 Å", "log10_prefactor": 13.5}, {"step": "CHCHC* → CHC* + CH*", "rev-vdW-DF2": [-0.07, 1.14, 2.0, 4.1, 5.5], "r²SCAN+rVV10": [-0.16, 1.19, 1.5, 3.6, 5.1], "optB88-vdW": [0.0, 1.17, 1.7, 3.8, 5.2], "RPBE": [-0.01, 1.18, 1.6, 3.7, 5.2], "bonds_at_the_saddle": "C–C 2.00 Å", "log10_prefactor": 14.1}, {"step": "NH3(g) → NH3*", "times": "5", "rev-vdW-DF2": [-1.14, 0.0, 5.3, 5.2, 5.2], "r²SCAN+rVV10": [-1.26, 0.0, 5.3, 5.2, 5.2], "optB88-vdW": [-1.13, 0.0, 5.3, 5.2, 5.2], "RPBE": [-0.59, 0.0, 5.3, 5.2, 5.2]}, {"step": "CHC* → CH* + C*", "rev-vdW-DF2": [-0.45, 0.87, 3.6, 5.2, 6.3], "r²SCAN+rVV10": [-0.57, 0.85, 3.9, 5.4, 6.5], "optB88-vdW": [-0.45, 0.86, 3.7, 5.2, 6.3], "RPBE": [-0.42, 0.87, 3.6, 5.1, 6.3], "bonds_at_the_saddle": "C–C 2.29 Å", "log10_prefactor": 12.8}, {"step": "CH* → C* + H*", "times": "2", "rev-vdW-DF2": [0.28, 1.03, 3.5, 5.2, 6.4], "r²SCAN+rVV10": [0.17, 0.98, 3.9, 5.6, 6.8], "optB88-vdW": [0.35, 1.09, 2.8, 4.6, 5.9], "RPBE": [0.37, 1.1, 2.7, 4.5, 5.9], "bonds_at_the_saddle": "C–H 1.61 Å", "log10_prefactor": 14.2}, {"step": "NH3* + N* → NH2* + NH*", "times": "5", "rev-vdW-DF2": [0.05, 1.18, 1.1, 3.0, 4.3], "r²SCAN+rVV10": [0.06, 1.26, 0.1, 2.2, 3.7], "optB88-vdW": [0.04, 1.16, 1.2, 3.1, 4.4], "RPBE": [0.16, 1.21, 0.7, 2.6, 4.0], "bonds_at_the_saddle": "N–H 1.15 Å, N–H 1.61 Å", "log10_prefactor": 13.3}, {"step": "NH2* → NH* + H*", "times": "5", "rev-vdW-DF2": [-0.28, 0.91, 5.2, 6.6, 7.6], "r²SCAN+rVV10": [-0.34, 0.91, 5.1, 6.5, 7.6], "optB88-vdW": [-0.22, 0.98, 4.4, 6.0, 7.1], "RPBE": [-0.19, 1.01, 4.0, 5.7, 6.8], "bonds_at_the_saddle": "N–H 1.41 Å", "log10_prefactor": 14.6}, {"step": "NH* → H* + N*", "times": "10", "rev-vdW-DF2": [0.08, 1.17, 2.4, 4.3, 5.7], "r²SCAN+rVV10": [-0.01, 1.18, 2.2, 4.2, 5.6], "optB88-vdW": [0.15, 1.23, 1.8, 3.8, 5.3], "RPBE": [0.13, 1.2, 2.0, 4.0, 5.4], "bonds_at_the_saddle": "N–H 1.46 Å", "log10_prefactor": 14.6}, {"step": "C* + N* → CN*", "times": "5", "rev-vdW-DF2": [0.47, 1.88, -6.2, -2.8, -0.4], "r²SCAN+rVV10": [0.58, 2.05, -8.1, -4.3, -1.6], "optB88-vdW": [0.36, 1.87, -6.2, -2.8, -0.3], "RPBE": [0.3, 1.81, -5.5, -2.2, 0.2], "bonds_at_the_saddle": "C–N 1.84 Å", "log10_prefactor": 13.7}, {"step": "CN* + H* → HCN*", "times": "5", "rev-vdW-DF2": [-0.02, 0.82, 4.6, 6.1, 7.2], "r²SCAN+rVV10": [0.11, 0.87, 4.0, 5.6, 6.8], "optB88-vdW": [-0.05, 0.84, 4.4, 5.9, 7.0], "RPBE": [-0.04, 0.81, 4.6, 6.1, 7.2], "bonds_at_the_saddle": "C–H 1.44 Å", "log10_prefactor": 13.3}, {"step": "HCN* → HCN(g)", "times": "5", "rev-vdW-DF2": [1.53, 1.53, 0.9, 3.6, 5.5], "r²SCAN+rVV10": [1.79, 1.79, -1.9, 1.4, 3.6], "optB88-vdW": [1.42, 1.42, 2.1, 4.7, 6.4], "RPBE": [0.79, 0.79, 8.8, 10.2, 11.1], "log10_prefactor": 17.1}, {"step": "2 H* → H2*, with no saddle by assumption", "times": "13/2", "values": "as above"}, {"step": "H2* → H2(g)", "times": "13/2", "values": "as above"}]}]}, "competing_reactions": {"fastest_steps_of_each_reactant_and_ligand": {"RhCp(CO)2*": [{"step": "RhCp(CO)2* → RhCp(CO)* + CO*", "values": "as above"}, {"step": "RhCp(CO)2* → Rh(cyclo[CCHCHCHCH])(CO)2* + H*", "rev-vdW-DF2": [-0.88, 0.53, 8.7, 9.4, 9.8], "r²SCAN+rVV10": [-1.12, 0.44, 9.7, 10.2, 10.5], "optB88-vdW": [-0.66, 0.75, 6.4, 7.4, 8.2], "RPBE": [-0.12, 1.17, 2.0, 3.8, 5.1], "bonds_at_the_saddle": "C–H 1.58 Å", "log10_prefactor": 14.0}, {"step": "RhCp(CO)2* → Rh(CO)2* + (Cp)*", "note": "Its top is the highest of several saddles.", "rev-vdW-DF2": [-0.84, 0.44, 8.4, 9.1, 9.6], "r²SCAN+rVV10": [-1.05, 0.42, 8.6, 9.3, 9.8], "optB88-vdW": [-0.68, 0.44, 8.4, 9.2, 9.7], "RPBE": [-0.24, 0.63, 6.4, 7.5, 8.2], "bonds_at_the_saddle": "Rh–C 2.20 Å", "log10_prefactor": 13.0}, {"step": "RhCp(CO)2* → RhCp(CO)2(g)", "rev-vdW-DF2": [3.17, 3.17, -15.2, -9.4, -5.4], "r²SCAN+rVV10": [3.64, 3.64, -20.1, -13.5, -8.9], "optB88-vdW": [3.18, 3.18, -15.2, -9.4, -5.4], "RPBE": [1.42, 1.42, 3.6, 6.1, 7.8], "log10_prefactor": 18.5}], "NH3*": [{"step": "NH3* → NH3(g)", "rev-vdW-DF2": [1.14, 1.14, 4.3, 6.2, 7.5], "r²SCAN+rVV10": [1.26, 1.26, 3.0, 5.1, 6.5], "optB88-vdW": [1.13, 1.13, 4.4, 6.2, 7.5], "RPBE": [0.59, 0.59, 10.1, 11.0, 11.6], "log10_prefactor": 16.2}, {"step": "NH3* + O* → NH2* + OH*", "rev-vdW-DF2": [0.42, 1.04, 2.2, 4.0, 5.2], "r²SCAN+rVV10": [0.34, 1.04, 2.1, 3.9, 5.2], "optB88-vdW": [0.44, 1.03, 2.2, 4.0, 5.3], "RPBE": [0.59, 1.06, 1.9, 3.7, 5.0], "bonds_at_the_saddle": "N–H 2.11 Å, H–O 0.99 Å", "log10_prefactor": 13.1}, {"step": "NH3* + NH* → 2 NH2*", "rev-vdW-DF2": [0.42, 1.15, 1.4, 3.3, 4.6], "r²SCAN+rVV10": [0.39, 1.19, 1.0, 2.9, 4.3], "optB88-vdW": [0.41, 1.15, 1.4, 3.3, 4.6], "RPBE": [0.48, 1.18, 1.1, 3.1, 4.4], "bonds_at_the_saddle": "N–H 1.21 Å, H–N 1.38 Å", "log10_prefactor": 13.4}, {"step": "NH3* → NH2* + H*", "rev-vdW-DF2": [0.13, 1.37, -0.7, 1.6, 3.2], "r²SCAN+rVV10": [0.05, 1.38, -0.8, 1.5, 3.1], "optB88-vdW": [0.19, 1.42, -1.3, 1.1, 2.7], "RPBE": [0.29, 1.52, -2.3, 0.2, 2.0], "bonds_at_the_saddle": "N–H 1.43 Å", "log10_prefactor": 13.6}], "(Cp)*": [{"step": "(Cp)* → cyclo[CCHCHCHCH]* + H*", "values": "as above"}, {"step": "(Cp)* → CHCHCHCHCH*", "rev-vdW-DF2": [0.36, 1.14, 1.6, 3.6, 5.0], "r²SCAN+rVV10": [0.31, 1.17, 1.3, 3.3, 4.8], "optB88-vdW": [0.44, 1.2, 0.9, 3.0, 4.5], "RPBE": [0.47, 1.23, 0.6, 2.8, 4.3], "bonds_at_the_saddle": "C–C 1.99 Å", "log10_prefactor": 13.6}], "CO*": [{"step": "CO* → CO(g)", "values": "as above"}, {"step": "CO* → C* + O*", "rev-vdW-DF2": [0.96, 2.8, -16.9, -11.8, -8.2], "r²SCAN+rVV10": [0.79, 2.83, -17.2, -12.1, -8.4], "optB88-vdW": [1.0, 2.84, -17.4, -12.2, -8.5], "RPBE": [1.24, 3.04, -19.5, -13.9, -10.0], "bonds_at_the_saddle": "C–O 1.86 Å", "log10_prefactor": 12.8}]}, "the_precursor_alone": {"about": "One dose and purge of the precursor on the clean face at 400 °C, in rev-vdW-DF2's simulation.", "gases_given_off_less_taken_up_per_nm2": {"CO(g)": 8.8, "RhCp(CO)2(g)": -4.4, "H2(g)": 3.8, "CpH(g)": 0.42, "C2H2(g)": 0.018}, "left_on_each_nm2": {"CCHCHCHC*": 3.7, "CCHCHC*": 0.29}, "one_of_its_routes": "RhCp(CO)2(g) → Rh(s) + CCHCHCHC* + 2 CO(g) + H2(g)", "steps": [{"step": "RhCp(CO)2(g) → RhCp(CO)2*", "values": "as above"}, {"step": "RhCp(CO)2* → RhCp(CO)* + CO*", "values": "as above"}, {"step": "RhCp(CO)* → Rh(Cp)* + CO*", "values": "as above"}, {"step": "Rh(Cp)* → Rh* + (Cp)*", "values": "as above"}, {"step": "(Cp)* → cyclo[CCHCHCHCH]* + H*", "values": "as above"}, {"step": "cyclo[CCHCHCHCH]* → CHCHCHCHC*", "values": "as above"}, {"step": "CHCHCHCHC* → CCHCHCHC* + H*", "values": "as above"}, {"step": "CO* → CO(g)", "times": "2", "values": "as above"}, {"step": "2 H* → H2*, with no saddle by assumption", "values": "as above"}, {"step": "H2* → H2(g)", "values": "as above"}, {"step": "Rh* → Rh(s)", "values": "as above"}]}, "by_thermodynamics": {"about": "Each reactant's most favourable overall reaction by itself or with the film, whatever its rate, among the calculated solids and this network's gases, by rev-vdW-DF2's free energy at 300 °C.", "RhCp(CO)2": {"reaction": "RhCp(CO)2(g) → Rh(s) + 19/4 C(s) + CO2(g) + 5/4 CH4(g)", "electronic energy, and free energy at 200, 300 and 400 °C with each gas at 1 bar, in eV": {"rev-vdW-DF2": [-3.49, -3.92, -4.01, -4.08], "r²SCAN+rVV10": [-3.61, -4.04, -4.12, -4.2], "optB88-vdW": [-3.52, -3.95, -4.04, -4.11], "RPBE": [-2.49, -2.91, -3.0, -3.07]}, "agreement": "The functionals agree on the sign at 300 °C, where they differ by up to 1.12 eV, or 30% of its mean size."}, "NH3": {"reaction": "NH3(g) → 3/2 H2(g) + 1/2 N2(g)", "electronic energy, and free energy at 200, 300 and 400 °C with each gas at 1 bar, in eV": {"rev-vdW-DF2": [0.84, -0.01, -0.12, -0.24], "r²SCAN+rVV10": [0.99, 0.14, 0.03, -0.09], "optB88-vdW": [0.77, -0.08, -0.19, -0.31], "RPBE": [0.8, -0.05, -0.16, -0.28]}, "agreement": "The functionals disagree on the sign at 300 °C, where they differ by up to 0.22 eV, or 176% of its mean size."}}, "decomposition_in_the_gas": {"method": "Single points in Gaussian bases in our DFT code, on PBE0-D3(BJ) structures, for the single steps that a search with the learned potential OrbMol-v2 found likeliest. Saddles have transition-state theory's rates, and bonds that break without one a ceiling, from rejoining at every collision. The rates are for 10 Pa of the vapour in 100 Pa of N2, and are forward ones alone, so less is lost where the products rejoin. Surfaces, chains and routes of several steps aren't counted, and can be far faster. Against 5 measured rates of silanes' and aluminium alkyls' eliminations at high pressure, the rates were off by a mean factor of 18.1 in ωB97M-V, 19.8 in PBE0-D3(BJ) and 86.0 in r²SCAN-D4. As free-energy barriers, in ωB97M-V, 8 differences between them of over 0.2 eV (0.68 on average) were 29% off, and 100% had the right sign. So ωB97M-V missed our pass mark (tenfold, with differences under 50% off and 85% right in sign). No transition metal's rate was checked, nor the slowing at low pressure. These rates aren't in the simulation.", "RhCp(CO)2": {"fastest_at_400_°C": "RhCp(CO)2 → RhCp(CO) + CO", "log10 of a ceiling on the calculated channels' forward rate per second at 200, 300 and 400 °C": {"ωB97M-V": [-5.1, -1.1, 1.8], "PBE0-D3(BJ)": [-8.3, -3.7, -0.5], "r²SCAN-D4": [-9.8, -5.0, -1.6], "ωB97M(2)": [-7.9, -3.4, -0.2], "CCSD(T)": [-7.0, -2.6, 0.5]}}, "NH3": {"fastest_at_400_°C": "NH3 → NH2 + H", "log10 of a ceiling on the calculated channels' forward rate per second at 200, 300 and 400 °C": {"ωB97M-V": [-38.2, -29.6, -23.6], "PBE0-D3(BJ)": [-36.8, -28.6, -22.7], "r²SCAN-D4": [-36.3, -28.1, -22.3], "ωB97M(2)": [-38.4, -29.8, -23.8], "CCSD(T)": [-37.9, -29.4, -23.5]}}}}, "simulated_growth": {"about": "Simulated every 25 °C. Growth is the metal's atoms a nm² in the last cycle, and counts from 0.15. It's unlimited, as in chemical vapour deposition, if it's over 30 or if a dose of the precursor by itself still deposits over a quarter as much after 200 to 1,900 s of it, on the shared steps, which lack any traps or routes that this cycle's add. That deposit may then still be changing, by tenfold or more. What one reactant deposits otherwise is named at about that share, and etching is a net loss of the metal. Such rates assume an endless supply of gas. Self-limited growth needn't be saturated, since the cycle may clear the residues that stop a reactant by itself. A window is where growth is self-limited, the metal's share of the deposit is within 9 at.% of the film's, the precursor doesn't go on depositing with its residues, and no foreign solid is named. One is named only if it's favoured at the end of every dose (in unlimited growth, of the precursor's), among the elements and the incomplete set of compounds, nearly all binary, that were calculated. The face also has to hold over one atom a nm² of each of its foreign elements, even if only in whole ligands, so a solid may be favoured within a window too. Of several, the one that gains most for each of its atoms is named, though another may be more stable. Where the cycles swing, and no solid passes that test in all of them, one that passes it in over half of them is named. Wherever growth passed those tests as self-limited, up to five cycles were also run with the precursor's dose 100 times as long, and likewise with that of any co-reactant with Al or Zn. The precursor's part of a deposit is its metal, and that co-reactant's is all the rest. Unless that part was then under 4.5 atoms a nm², or under 7.5 times the usual growth, whole runs followed with the dose 10 and 100 times as long, and one that swings gives its mean. A rise from one length to the next is steep if each usual dose's length adds over 0.15 atoms a nm², and over a quarter of the usual growth. Growth doesn't count as self-limited where that part passes 45 atoms a nm² (80 for the precursor on a metal, with a co-reactant of Si or B, or with one of Al or Zn where the precursor alone deposits under 0.15) with or after a steep rise, even if it then levels off. Where the hundredfold dose gave under 45, but over 13.5 and over 22.5 times the usual growth, a dose 1,000 times as long was run too, which counts only if its own rise is steep. All those runs start from the clean face, which a longer dose can poison sooner, so a rise can be missed. The amounts are given up to 400 °C, and not for the further runs. All four functionals put every checked deposition from a halide, a carbonyl or RuO4 too far uphill, by about half of its enthalpy's mean size, so a lack of growth, or etching, may be false even where they agree.", "doubt": "The precursor's carbon has no sink in the model's main runs, so any that stays shuts the face, and limits the growth by assumption. A lack of deposition by the precursor alone, or a window's upper end, is therefore no sign that it's stable. In the other limit, if its carbon can also become graphite with no barrier, which may be too easy, the precursor alone first goes on depositing at 400 °C in rev-vdW-DF2. Only bare C atoms and chains become graphite, so any other fragments can jam the face, and delay that by over 100 K. At 400 to 425 °C in rev-vdW-DF2; 450 °C in r²SCAN+rVV10; 400 to 425 °C in optB88-vdW the cycles don't settle, but swing, and their mean is given. Such swings need the model's uniform layer, and may not be real.", "rev-vdW-DF2": {"outcomes": {"50 to 400 °C": "no growth of Rh, with solid C favoured", "425 to 650 °C": "self-limited growth"}, "°C": [100, 150, 200, 250, 300, 350, 400], "Rh in a cycle": [0.02, 0, 0, 0, 0, 0, 0.051], "Rh from the precursor alone, with no sink for its carbon": [0.02, 0, 0, 0, 0, 0, 0], "Rh from the precursor alone, if its residues can form solids, and its carbon graphite, with no barrier": [0.02, 0, 0, 0, 0, 0.008, 0.45], "still_changing_in_the_last_cycle": "125 °C", "earlier_cycles_that_did_grow_where_the_last_doesn't,_if_ten_or_more": {"125 °C": 60, "150 °C": 13}, "where_the_layer_swings_from_cycle_to_cycle_so_that_the_last_ones'_mean_is_given": "400 to 425 °C", "C left in broken ligands by its first dose": [4.9, 9.7, 20, 20, 20, 20, 20], "at_400_°C_where_the_cycles_give_no_growth": {"left_on_each_nm2": {"N*": 4.8, "CCHCHC*": 4.3}}}, "r²SCAN+rVV10": {"outcomes": {"50 to 425 °C": "no growth of Rh, with solid C favoured", "450 to 650 °C": "self-limited growth"}, "°C": [100, 150, 200, 250, 300, 350, 400], "Rh in a cycle": [0, 0, 0, 0, 0, 0, 0], "Rh from the precursor alone, with no sink for its carbon": [0, 0.028, 0, 0, 0, 0, 0], "Rh from the precursor alone, if its residues can form solids, and its carbon graphite, with no barrier": [0, 0.028, 0, 0, 0, 0, 0.37], "earlier_cycles_that_did_grow_where_the_last_doesn't,_if_ten_or_more": {"150 °C": 11}, "where_the_layer_swings_from_cycle_to_cycle_so_that_the_last_ones'_mean_is_given": "450 °C", "C left in broken ligands by its first dose": [4.1, 7.7, 10, 20, 20, 20, 20], "at_400_°C_where_the_cycles_give_no_growth": {"left_on_each_nm2": {"N*": 5.8, "CCHCHC*": 4.4}, "most_limiting_step": "C* + N* → CN*, in the dose and purge of NH3. Its barrier on the bare face is 2.05 eV. Made ten times faster both ways, it raises the growth a few cycles later from 0.002 to 0.015, the most of 25 tried that pile up no residue. Over the last 20 of 200 more cycles the mean growth is 0.015 with that haste, and 0.002 without."}}, "optB88-vdW": {"outcomes": {"50 to 400 °C": "no growth of Rh, with solid C favoured", "425 to 650 °C": "self-limited growth"}, "°C": [100, 150, 200, 250, 300, 350, 400], "Rh in a cycle": [0, 0, 0, 0, 0, 0, 0.048], "Rh from the precursor alone, with no sink for its carbon": [0.024, 0, 0, 0, 0, 0, 0], "Rh from the precursor alone, if its residues can form solids, and its carbon graphite, with no barrier": [0.024, 0, 0, 0, 0, 0.0084, 0.31], "still_changing_in_the_last_cycle": "75 °C", "earlier_cycles_that_did_grow_where_the_last_doesn't,_if_ten_or_more": {"100 °C": 22}, "where_the_layer_swings_from_cycle_to_cycle_so_that_the_last_ones'_mean_is_given": "400 to 425 °C", "C left in broken ligands by its first dose": [1.4, 14, 20, 20, 20, 20, 20], "at_400_°C_where_the_cycles_give_no_growth": {"left_on_each_nm2": {"N*": 4.9, "CCHCHC*": 4.3}}}, "RPBE": {"outcomes": {"50 °C": "no growth of Rh", "75 to 525 °C": "no growth of Rh, with solid C favoured", "550 to 650 °C": "self-limited growth, with solid C favoured"}, "°C": [100, 150, 200, 250, 300, 350, 400], "Rh in a cycle": [0, 0, 0, 0, 0, 0, 0], "Rh from the precursor alone, with no sink for its carbon": [0.016, 0.0086, 0, 0, 0, 0, 0], "Rh from the precursor alone, if its residues can form solids, and its carbon graphite, with no barrier": [0.016, 0.0086, 0, 0, 0.029, 0.75, 3.8], "C left in broken ligands by its first dose": [1.0, 8.2, 11, 13, 13, 13, 13], "at_400_°C_where_the_cycles_give_no_growth": {"left_on_each_nm2": {"CCHCHC*": 3.9, "C*": 0.55, "C2*": 0.072}, "most_limiting_step": "NH3* → NH2* + H*, in the dose and purge of NH3. Its barrier on the bare face is 1.52 eV. Made ten times faster both ways, it raises the growth a few cycles later from 0.0046 to 0.021, the most of 24 tried that pile up no residue. Over the last 20 of 200 more cycles the mean growth is 0.021 with that haste, and 0.0046 without."}}, "rev-vdW-DF2, if every adsorbate crowds every other": {"50 to 650 °C": "no growth of Rh, with solid C favoured"}}, "one_simulated_cycle": {"about": "The mean of the last 28 of the 100 cycles, which swing, of rev-vdW-DF2's simulation at 425 °C, on each nm². Only the largest amounts are given.", "doses": [{"dose": "RhCp(CO)2", "gases_given_off_less_taken_up": {"CO(g)": 4.5, "RhCp(CO)2(g)": -2.2, "H2(g)": 2.1, "HCN(g)": 0.18, "CpH(g)": 0.087, "N2(g)": 0.038, "C2H2(g)": 0.026}, "left_after_its_purge": {"N*": 3.8, "CCHCHC*": 2.5, "CCHCHCHC*": 1.8}}, {"dose": "NH3", "gases_given_off_less_taken_up": {"H2(g)": 30, "NH3(g)": -21, "HCN(g)": 10, "N2(g)": 5.2, "C2H2(g)": 0.018}, "left_after_its_purge": {"N*": 4.0, "CCHCHC*": 1.9, "C*": 0.12, "CCHCHCHC*": 0.1}}]}, "simulated_window_up_to_400_°C": {"rev-vdW-DF2": "none", "r²SCAN+rVV10": "none", "optB88-vdW": "none", "RPBE": "none", "agreement": "No functional has one.", "rev-vdW-DF2, if every adsorbate crowds every other": "none", "solids_within_a_cycle": "At 425 °C, in most or all of the last cycles, rev-vdW-DF2 favours solid C after RhCp(CO)2, by 1.10 eV an atom. The model keeps such atoms on top, for another dose to remove, so a real film may be less pure, or that solid."}}